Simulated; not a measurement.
{"formula": "HfCoIn5", "space_group": "P4/mmm", "property": "optical response and colour of a metal", "method": {"name": "r²SCAN", "program": "dft", "known_error": "In our tests on 21 metals, its reflectance near 633 nm missed the measured one by 4 percentage points in the median, but by 19 to 28 in copper, TiN and AuAl₂, and in an earlier test by 38 in VN."}, "notes": ["The spectrum is that of independent particles, without local fields or spin–orbit coupling. The free electrons' damping isn't calculated, but taken as 0.1 eV. The transitions between bands are smeared by 0.1 eV, and their lifetimes, which would smooth peaks and dips, are left out.", "A reflectance is a flat surface's at normal incidence, and the colour is that of its mirror reflection in daylight. They and ε are means over polarisations. The film is free-standing and has that mean ε, and the sunlight is AM1.5G. The sphere is far smaller than the wavelength, and a value for a range is a mean over photon energy. The dip is the lowest clear local minimum from 390 to 750 nm, and its place is only rough.", "The lowest plasmon is taken as the first energy at which ε₁ rises through zero with an ε₂ under 2, or under 5 if that zero is sharp. The strongest peak of energy loss can lie far higher. Over 8 eV ε₁ often grazes zero, so the plasmon can be many eV wide, and another zero could have counted. Its energy hasn't been tested against measurement.", "The remaining notes are on the crystal's structure and ground state.", "r²SCAN puts the magnetic metals Cr, Fe and Co too low in energy beside many of their compounds, so one that has been made can seem unstable, most of all where that element is among its competing phases."], "values": {"unscreened_plasma_energy_of_free_electrons_eV": 4.54, "least_unscreened_plasma_energy_over_polarisations_eV": 3.06, "polarisation_of_plasmon_and_onset": "across c", "lowest_plasmon_eV": 12.68, "interband_onset_eV": null, "reflectance_percent": {"450 nm": 58, "550 nm": 57, "633 nm": 51, "650 nm": 51}, "permittivity_at_633_nm": {"ε1": 7.5, "ε2": 22}, "dip_in_reflectance": {"wavelength_nm": 650, "reflectance_percent": 51}, "interband_ε2": {"0.5 eV": 35, "0.75 eV": 24, "1 eV": 28, "1.25 eV": 29, "1.5 eV": 25, "2 eV": 22, "3 eV": 18, "5 eV": 10}, "colour_CIELAB": {"L*": 79, "a*": -4, "b*": -2, "C*": 4}, "sunlight_absorbed_by_an_opaque_piece_percent": 42, "daylight_through_a_10_nm_film_percent": 16, "width_of_hyperbolic_range_eV": 0.0, "absorption_of_a_small_sphere_in_water_um2_per_um3": {"400 to 700 nm": 11, "700 to 1350 nm": 5.4}, "mean_interband_ε2_from_800_to_2500_nm": 27}, "structure": {"cell": {"a": 4.468, "c": 7.254}, "sites": [["Hf", "1a", 0, 0, 0], ["Co", "1b", 0, 0, 0.5], ["In", "1c", 0.5, 0.5, 0], ["In", "4i", 0, 0.5, 0.3008]], "relaxed_in": "r²SCAN", "starting_structure": "a calculated one from the Alexandria database"}, "ground_state": {"method": "r²SCAN", "program": "dft", "energy_above_hull_meV_per_atom": 87, "magnetic_order": "none"}, "notes_on_the_results": {"notes": ["The free electrons' plasma energy is 4.54 eV (5.1 across c and 3.1 along c). The plasmon is given for light polarised across c, where the crystal conducts best. That polarisation's ε₁ first rises through zero at 1.50 eV, but with an ε₂ of 18 that is too damped to count as a plasmon. The lowest zero that is sharp, or has little loss, is the plasmon at 12.68 eV.", "Up to 8 eV, the mean ε₂ of the transitions between bands has a local peak of 28 at 2.3 eV. For light polarised across c, the ε₂ of the transitions between bands is already over 1 at 0.3 eV, the lowest energy that is looked at, so no onset is given. A clear window, in which it stays under 1 just above the plasmon, is looked for only where the plasmon lies under 5 eV.", "At 633 nm, by axis, ε is 9.2 + 18i across c and 4.1 + 30i along c. Depending on the polarisation, it reflects 47% across c and 58% along c, a contrast of 11 points.", "The absorption of a small sphere of it in water has no strong, clear peak between 0.5 and 5 eV, but rises to 49 μm² per μm³ by 5 eV. The sphere's plasmon needs ε₁ near −3.5 and a small ε₂.", "From 0.61 eV to 1.50 eV, ε₁ is negative for one polarisation and positive for another, and that is the widest of several such stretches. But to count as hyperbolic it has to be larger in size than ε₂ in both, and no such range is 0.05 eV wide. Within that stretch it comes nearest at 0.84 eV, where ε is −15 + 25i across c and 20 + 34i along c."]}, "run_times": {"this_property": ["r²SCAN single point with independent-particle optics (7 atoms, 392 k-points, 196-point k-mesh for the optics, 107 bands, k·p interpolation between the k-points): 87 s on 4 vCPUs (Intel Xeon)."]}}